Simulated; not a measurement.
{"formula": "InMoO4F", "space_group": "C2/m", "property": "lattice thermal conductivity", "of": {"temperature_K": 300}, "method": {"name": "the phonons' Boltzmann equation by relaxation times, with three-phonon and isotope scattering, and wave-like tunnelling between branches, on forces from r²SCAN", "program": "The DFT code and phono3py 4.13, with our own scripts for the force constants", "known_error": "In our tests near 300 K, some in PBEsol, crystals that were too anharmonic for this method or had imaginary modes came out at 0.3 to 4 times the measured value."}, "notes": ["The crystal is taken as perfectly ordered, and any mixing of its elements on one kind of site, as in a solid solution, would usually lower the conductivity, and greatly if their masses differ widely.", "An element's sites are numbered in the order in which the structure lists them.", "Wavevectors q are in the reciprocal axes of the conventional cell.", "The remaining notes are on the crystal's structure and ground state.", "In a wide-gap oxide of Ti, V, Nb, Ta, Mo or W, the gap in r²SCAN is typically 0 to 15% below the measured edge of absorption, by our tests."], "caution": "Some of these results are doubtful; see the notes after them.", "values": {"conductivity_W_per_m_K": null}, "structure": {"cell": {"a": 9.12, "b": 7.111, "c": 8.346, "beta": 118.08}, "sites": [["In", "4i", 0.1782, 0, 0.1925], ["Mo", "4i", 0.3617, 0, 0.7035], ["O", "4i", 0.2234, 0, 0.468], ["O", "4i", 0.4331, 0, 0.2636], ["O", "8j", 0.1721, 0.2986, 0.1957], ["F", "4i", 0.0833, 0, 0.9089]], "relaxed_in": "r²SCAN", "starting_structure": "a calculated one from the Alexandria database"}, "ground_state": {"method": "r²SCAN", "program": "dft", "energy_above_hull_meV_per_atom": 11, "magnetic_order": "none"}, "notes_on_the_results": {"notes": ["The conductivity isn't settled, since the fitted force constants give imaginary phonons, among them one of 16i cm⁻¹ at q = (0, 0, 1/6) (in the Brillouin zone of C2/m), moving the atoms mostly along b, with 40% of its kinetic energy on O (19% on O3 and 14% on O2), 31% on In and 27% on Mo, so the crystal may be unstable at 0 K in this method, though the error from the fit or the k-points can be as large in a soft mode.", "With the imaginary modes simply left out, phono3py gives 2.0 W/(m K) at 300 K, as a mean over directions, with principal values from 1.3 to 3.0. That is by relaxation times and tunnelling, and without four-phonon scattering. It may be far off, and counts as no value. In our test in DFT, five real crystals with modes of up to 110i cm⁻¹ came out at 0.3 to 1.9 times their measured conductivities.", "Its harmonic spectrum, by frozen waves, leaves it unsettled whether any mode is imaginary. The lowest came out at 11i cm⁻¹ at q = (0, 0, 1/4)."]}, "run_times": {"this_property": ["Drawing of randomly displaced supercells: 2 s on 4 vCPUs (AMD EPYC).", "r²SCAN single point, 82 runs: from 7 s (70 atoms, 4 k-points) to 18 s (70 atoms, 9 k-points) on 16 vCPUs (AMD EPYC), summing to 15 min.", "r²SCAN single point, 22 runs: from 14 s (42 atoms, 4 k-points) to 26 s (42 atoms, 9 k-points) on 4 vCPUs (AMD EPYC), summing to 7.1 min.", "r²SCAN DFPT permittivity and Born charges with their ground state (14 atoms, 45 k-points, further k-points of its own for the field's response): 12 s on 16 vCPUs (AMD EPYC).", "phono3py, harmonic phonons, after a fit of force constants to given forces (14 atoms, 490 q-points): 74 s on 16 vCPUs (Intel Xeon).", "phono3py, phonon Boltzmann transport by relaxation times with three-phonon scattering, after a fit of force constants to given forces (14 atoms, 490 q-points): 3.9 min on 16 vCPUs (AMD EPYC).", "Together these used 5.8 vCPU-hours."]}}